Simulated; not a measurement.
{"formula": "C18H32Cl2CoN12O4", "space_group": "P-1", "property": "band gap and magnetic moments under pressure", "method": {"name": "r²SCAN+rVV10, from cells of slightly less and more volume with the shape and atoms relaxed, at 0 K", "program": "dft", "known_error": "In our tests of r²SCAN on nine mostly stiff crystals without moments, the gap's dE/d ln V was on average 1.0 eV from the measured one and its dE/dP 7 meV per GPa, though a soft crystal's error per GPa can be many times that, and those tests say nothing of a magnet's slopes."}, "notes": ["Its molecules, chains or layers are only weakly bound to one another, so the modulus, and any slope per GPa, is rough.", "The remaining notes are on the crystal's structure and ground state.", "Without a U, the gap in r²SCAN+rVV10 of a compound with moments on an open d shell can be several times too narrow.", "r²SCAN+rVV10 can choose the wrong magnetic order, or give one to a crystal that really has none."], "caution": "Some of these results are doubtful; see the notes after them.", "values": {"gap_slope_with_pressure_meV_per_GPa": -12.7, "gap_slope_with_log_volume_eV": 0.16, "least_direct_gap_slope_with_log_volume_eV": 0.16, "log_moment_slope_with_log_volume": null, "hydrostatic_bulk_modulus_GPa": 12.8}, "structure": {"cell": {"a": 8.672, "b": 8.264, "c": 10.424, "alpha": 80.69, "beta": 85.55, "gamma": 64.52}, "sites": [["Co", "1a", 0, 0, 0], ["C", "2i", 0.0468, 0.458, 0.7695], ["C", "2i", 0.0838, 0.33, 0.8777], ["C", "2i", 0.1299, 0.6712, 0.2146], ["C", "2i", 0.2021, 0.0728, 0.1964], ["C", "2i", 0.2354, 0.9282, 0.754], ["C", "2i", 0.2726, 0.6701, 0.8647], ["C", "2i", 0.3852, 0.8638, 0.0929], ["C", "2i", 0.3855, 0.6339, 0.7624], ["C", "2i", 0.47, 0.8736, 0.1947], ["O", "2i", 0.015, 0.819, 0.5371], ["O", "2i", 0.3438, 0.6219, 0.4494], ["N", "2i", 0.027, 0.7509, 0.1135], ["N", "2i", 0.0887, 0.5452, 0.2874], ["N", "2i", 0.179, 0.8545, 0.8586], ["N", "2i", 0.2169, 0.9882, 0.0954], ["N", "2i", 0.352, 1.0072, 0.2587], ["N", "2i", 0.3594, 0.7993, 0.6936], ["H", "2i", 0.0894, 0.1909, 0.4825], ["H", "2i", 0.087, 0.1808, 0.2254], ["H", "2i", 0.1055, 0.5457, 0.7271], ["H", "2i", 0.154, 0.4603, 0.3673], ["H", "2i", -0.0224, 0.928, 0.5764], ["H", "2i", 0.1825, 0.2885, 0.9486], ["H", "2i", 0.2318, 0.7011, 0.2401], ["H", "2i", 0.1925, 0.0707, 0.7197], ["H", "2i", 0.2294, 0.6886, 0.4828], ["H", "2i", 0.2519, 0.5777, 0.9421], ["H", "2i", 0.3711, 0.0491, 0.3407], ["H", "2i", 0.3783, 0.4986, 0.4921], ["H", "2i", 0.4007, 0.2013, 0.7714], ["H", "2i", 0.4326, 0.7755, 0.0194], ["H", "2i", 0.4252, 0.8194, 0.612], ["H", "2i", 0.4776, 0.5095, 0.7311], ["Cl", "2i", 0.315, 0.2213, 0.5056]], "relaxed_in": "r²SCAN+rVV10", "starting_structure": "a measured one from the Crystallography Open Database"}, "ground_state": {"method": "r²SCAN+rVV10", "program": "dft", "energy_above_hull_meV_per_atom": 159, "band_gap_eV": 1.75, "magnetic_order": "ferromagnetic", "kind_of_order_is_decided_in_this_method": false}, "notes_on_the_results": {"notes": ["With 2% less and more volume (steps of 0.02 in ln V), and the shape and atoms relaxed, in the same magnetic order, the pressure changes by +0.28 and −0.24 GPa, which is a bulk modulus of 12.8 GPa. Each 1% of volume changes a by 0.30%, b by 0.75% and c by 0.03%, and the angles too.", "The r²SCAN+rVV10 gap changes by −3 meV when squeezed and by +3 meV when stretched, so dE/d ln V is 0.16 eV and dE/dP is −12.7 meV per GPa.", "The gap stays direct, so the least direct gap has nearly the same slope.", "The moments are too weak for a slope, at 0.045 μB per atom. From the squeezed cell to the stretched one, the integral of the spin density's size is 0.045, 0.045 and 0.045 μB per atom.", "A slope of under 1 eV in the volume is within the method's error, so even its sign is unsure.", "The remaining notes are on the crystal's structure and ground state.", "The crystal's relaxation moved far from the starting structure.", "Its volume ends 7% smaller and its cell's b ends 9% shorter than in the measured structure from which it began. The calculation leaves out thermal and zero-point expansion.", "The magnetic order is undecided, since the lowest states are too close to rank with confidence. The spins lie 8.3 Å or more apart and hardly couple, so they would be paramagnetic at all but the lowest temperatures.", "With one of its ions in another spin state, the crystal lies about as low, and the real one may be in that state."]}, "run_times": {"this_property": ["r²SCAN+rVV10 relaxation in a fixed cell, 11 runs (69 atoms, 60 k-points, spin-polarised): from 91 s (1 step) to 7.3 min (8 steps) on 16 vCPUs (Intel Xeon), summing to 52 min.", "r²SCAN+rVV10 single point with band energies, 3 runs (69 atoms, 60 k-points, spin-polarised): from 66 s to 2.2 min (both of those: bands at 24 k-points) on 16 vCPUs (Intel Xeon), summing to 5.4 min.", "Together these used 15 vCPU-hours."]}}